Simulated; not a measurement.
{"formula": "NbTe2", "space_group": "P6_3/mmc", "property": "one free layer's structure and bands, and the energy to peel it off the crystal", "of": {"layer": "kind 1 of 2"}, "method": {"name": "r²SCAN+rVV10", "program": "dft", "known_error": "Layers with moments or a Hubbard U are all but untested against measurement, and in our tests of r²SCAN+rVV10 on others its exfoliation energies lay within the wide scatter of measurements for three crystals and 35% under the one measurement for a fourth, and of gapless layers only graphene has been compared, whose work function it put 0.3 eV too low."}, "notes": ["The layer's values leave out spin–orbit coupling.", "The free layer keeps the order of spins that it has within the crystal, though the crystal as a whole is antiferromagnetic, and no other was tried.", "r²SCAN can give a metal moments that the real one lacks, so the layer's may be false, and so may the bands that it has with them.", "The crystal has layers of more than one kind, which stay unlike when they are free, so the energies and the spacing are their means.", "The shortest contact between the crystal's layers is Te–Te.", "The layer was relaxed with about 14 Å of vacuum between its images, keeping its symmetry, and wasn't tested for distortions or unstable vibrations. Its cell is converged to about 0.3% by its stress, with any steps made between relaxations in fixed cells.", "The space group and the ground state are the bulk crystal's, as are the sizes of the errors in the later notes, though their warnings about the method hold for the layer too.", "The remaining notes are on the crystal's structure and ground state.", "r²SCAN+rVV10 can give a metal moments that are too large, or that the real one lacks, and can choose the wrong order."], "caution": "The crystal's structure or ground state is in some doubt; see the notes after the results.", "structure": {"free_layer": {"layer_group_in_its_standard_setting": "p-3m1", "cell": {"a": 3.683, "b": 3.683, "gamma": 120.0}, "columns": ["element", "x", "y", "height_Å", "moment_within_its_sphere_μB"], "atoms": [["Nb", 0.0, 0.0, 0.0, 0.36], ["Te", 0.3333, 0.6667, -1.825, -0.02], ["Te", 0.6667, 0.3333, 1.825, -0.02]], "relaxed_in": "r²SCAN+rVV10"}, "bulk_crystal": {"cell": {"a": 3.701, "c": 27.557}, "sites": [["Nb", "2a", 0, 0, 0], ["Nb", "2b", 0, 0, 0.25], ["Te", "4f", "1/3", "2/3", 0.0657], ["Te", "4f", "1/3", "2/3", 0.6841]], "relaxed_in": "r²SCAN+rVV10", "starting_structure": "a guess, made by putting other elements into another crystal's structure, and relaxing or resizing it with learned potentials"}}, "values": {"exfoliation_energy_meV_per_Å2": 23.6, "exfoliation_energy_meV_per_atom": 94, "layer_band_gap_eV": 0.0, "layer_states_at_fermi_level_per_eV_per_atom": 0.49, "layer_work_function_eV": 4.69, "layer_magnetic_order": "ferromagnetic", "layer_net_moment_μB_per_formula_unit": 0.47, "layer_thickness_between_outermost_nuclei_Å": 3.65, "layer_strain_when_freed_percent": -0.5, "layer_spacing_in_the_crystal_Å": 6.89, "shortest_contact_between_layers_Å": 3.9}, "ground_state": {"method": "r²SCAN+rVV10", "program": "dft", "energy_above_hull_meV_per_atom": 16, "magnetic_order": "antiferromagnetic", "kind_of_order_is_decided_in_this_method": false}, "notes_on_the_results": {"notes": ["The remaining notes are on the crystal's structure and ground state.", "The crystal lies 16 meV per atom above another structure of this formula, a measured one (COD 2310357) in space group C2/m.", "The magnetic order is undecided, since the lowest states are too close to rank with confidence.", "A further run with spin–orbit coupling ended with markedly other moments than the ground state's, which may or may not be the coupling's doing."]}, "run_times": {"this_property": ["r²SCAN+rVV10 single point, 5 runs (12 atoms, 675 k-points, spin-polarised): 47 s to 20 min each on 16 vCPUs (AMD EPYC), summing to 28 min.", "r²SCAN+rVV10 single point, 4 runs (3 atoms, 225 k-points, spin-polarised, cell with vacuum): 11 to 16 s each on 4 vCPUs (AMD EPYC), summing to 56 s.", "r²SCAN+rVV10 relaxation in a fixed cell, 3 runs (3 atoms, 225 k-points, spin-polarised, cell with vacuum, 4 steps): 6 to 7 s each on 16 vCPUs (AMD EPYC), summing to 19 s.", "r²SCAN+rVV10 relaxation in a fixed cell (3 atoms, 225 k-points, spin-polarised, cell with vacuum, 4 steps): 20 s on 4 vCPUs (AMD EPYC).", "r²SCAN+rVV10 single point with band energies, 3 runs (3 atoms, 225 k-points, spin-polarised, cell with vacuum): from 8 s (bands at 115 k-points) to 30 s (bands at 110 k-points) on 16 vCPUs, summing to 48 s.", "r²SCAN+rVV10 single point with band energies, 5 runs (3 atoms, spin-polarised, cell with vacuum): from 13 s (225 k-points, bands at 12 k-points) to 29 s (225 k-points, bands at 60 k-points) on 4 vCPUs (AMD EPYC), summing to 97 s.", "HSE06 single point with band energies, 2 runs (spin-polarised): 50 s (3 atoms, 72 k-points, bands at 2 k-points, cell with vacuum) and 2.7 min (12 atoms, 64 k-points, bands at 6 k-points) on 16 vCPUs.", "HSE06 single point with band energies (12 atoms, 64 k-points, bands at 6 k-points, spin-polarised): 92 s on 32 vCPUs (AMD EPYC).", "PBEsol+U single point, 8 runs (16 k-points, spin-polarised): from 5 s (3 atoms, cell with vacuum) to 46 s (12 atoms) on 4 vCPUs (AMD EPYC), summing to 2.4 min.", "HSE06 single point (3 atoms, 72 k-points, spin-polarised, cell with vacuum): 17 s on 16 vCPUs (AMD EPYC).", "PBEsol+U search for the lowest filling of the orbitals (12 atoms, 16 k-points, spin-polarised, light settings): 2.9 min on 4 vCPUs (AMD EPYC).", "r²SCAN+rVV10+SOC single point with band energies (3 atoms, 162 k-points, bands at 14 k-points, cell with vacuum): 33 s on 4 vCPUs (AMD EPYC).", "Together these used 10 vCPU-hours."]}}